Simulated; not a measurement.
{"property": "binding of a point defect to a dislocation", "host": "BAs", "host_structure": "zinc-blende", "dislocation": "90° Shockley partial", "burgers_vector": "1/6⟨112⟩, 1.95 Å long", "line": "⟨110⟩", "glide_plane": "{111}", "core": "As core", "form": "glide set, with the double-period reconstruction", "defect": "Si in place of B", "series": ["Substitutes for B, and its vacancy, at the 90° Shockley partial (As core; double period) in BAs, by defect", "Si in place of B at the dislocations of BAs, by dislocation"], "definition": "The defect's energy in the perfect crystal less that at its best place found at the core, each over the same cell without it, so that a positive value means attraction. The defect is defined by the atoms added and removed, and may take any shape. The main value has the Fermi level 15% of the way up each method's own gap, which is about as near to the middle as the clean cores stay neutral in both r²SCAN and HSE06, and on each side the charge that HSE06 makes stable there, among those found. The cores' own bands keep their filling.", "cell": "A periodic cell of 576 atoms, 13.5 Å long along the line, has two straight dislocations of opposite sign, joined by a ribbon of intrinsic stacking fault. Each lies 17 Å from the nearest other, and the cell was strained to cancel its mean stress, except along the line. The two cores are chemically unlike, and can carry opposite charges, which shifts each one's electrostatic potential. One dislocation takes the defect.", "method": "Plane-wave PAW DFT in our DFT code, at 0 K, with no vibrations or spin–orbit coupling. Every run has a cutoff of 330 eV (the middle of its fade, and below the program's default for many elements), with our DFT code's larger frozen core for As, and Gaussian smearing of 0.01 eV. r²SCAN relaxed the structures, at its own lattice. The values in HSE06 and a dielectric-dependent r²SCAN hybrid (10.7% exact exchange, which is 1/ε∞ in r²SCAN) are single points on those. Each supercell's energy follows our DFT code's search for lower electronic states, magnetic ones included. The reference is a perfect supercell of 576 atoms with the same length along the line. Forces are under 0.02 eV/Å, at the k-point (¼, ¼, ¼). Charged cells have Kumagai and Oba's correction, with r²SCAN's static permittivity (a mean of 9.4), and the two cells are aligned by the potential at the atoms farthest from the cores. A charge counts only where our own test finds its carriers bound to the defect, and not spread through the cell or along a core. A carrier that only a hybrid's own relaxation would trap is missed.", "search": "At the core the learned potential PET-MAD made 65 relaxations, from unlike sites and from random leaps. At each charge of the main search another learned potential relaxed 45 starts. DFT relaxed 62 structures: the lowest of those and some sites picked for their strain or bonding, and at other charges its own lowest and some with a bond opened, and some in or beside the form in which the clean core traps a pair of carriers. The perfect crystal was searched likewise, with 3 in DFT.", "known_errors": "This kind of calculation missed its small check against measurements. In Si, r²SCAN binds neutral O 44% and neutral B 90% more strongly than measured, and neutral Au 53% more weakly, though measurements average over sites. A weaker check of sites, mostly against images of nitride alloys, passed with 9 of 10: in eight cases in GaN, AlN and diamond (four from one experiment) r²SCAN puts the solute on the observed side of the core, as its size alone would, and in GaN it picks the dislocation that gathers more Al, but not the one that gathers more Mg. Binding energies in other hosts, and the charge levels, are unchecked. In 15 repeats, a cell with 1.8 times the atoms changed r²SCAN's binding by 0.025 eV (3%) on average, and by up to 0.08 eV (20%) for a charged dopant in GaAs. In 5, a longer line changed it by 0.016 eV (1%) on average. In 29 random cases, two searches from different seeds, one twice as wide and neither with exchanges of atoms, gave main values within 0.05 eV in 25. For a vacancy and an interstitial in SiC they differed by 0.6 and 0.7 eV (19 and 66%). In 6 cases the energy at some charge differed by over 0.1 eV, so the other charges and the levels are less sure. On 67 bindings in 14 semiconductors, r²SCAN in VASP differed by 0.024 eV (2%) on average, and at most by 0.18 eV (43%), for Cu in InP. That leaves out five in which VASP ended in another spin state, and those in which it gave no value. In 58 tests of r²SCAN, PBEsol and RPBE on small cells, these settings gave forces within 0.5% of those at 600 eV with the default cores.", "doubts": ["A charged defect's binding here includes the electrostatic potential of a charged line, which depends on the distance to the other core, and in a real crystal on its screening.", "Some of these results are doubtful; see the notes after them."], "charge": {"at_the_core": -1, "in_the_perfect_crystal": 1}, "binding_energy_eV": {"r²SCAN": 1.15, "HSE06": 0.56, "dielectric-dependent r²SCAN hybrid": 0.71}, "agreement": "All find attraction. They span 0.59 eV, or 73% of their mean size.", "by_charge": {"+1": {"r²SCAN at the core": "4 As at 2.31–2.41 Å, 0.0 μB, and metastable, as freeing carriers to a band gains 0.22 eV", "r²SCAN in the perfect crystal": "4 As at 2.28 Å, 0.0 μB"}, "0": {"r²SCAN at the core": "4 As at 2.31–2.40 Å, 1.0 μB, and metastable, as freeing carriers to a band gains 0.42 eV", "r²SCAN in the perfect crystal": "leaves electrons in a band"}, "−1": {"r²SCAN at the core": "4 As at 2.32–2.41 Å, 0.0 μB", "r²SCAN in the perfect crystal": "leaves electrons in a band"}, "−2": {"r²SCAN at the core": "5 As at 2.26–2.65 Å, 1.0 μB, but not stable while the clean core is neutral, so the core itself may hold these carriers", "r²SCAN in the perfect crystal": "not calculated"}, "−3": {"r²SCAN at the core": "4 As at 2.26–2.31 Å, 0.0 μB, but not stable while the clean core is neutral, so the core itself may hold these carriers", "r²SCAN in the perfect crystal": "not calculated"}}, "charge_levels": {"about": "Transitions between the charges that count, in eV above the perfect crystal's valence edge, so with no shallow, hydrogen-like ones. HSE06 has only the charges that r²SCAN makes stable, or nearly so, in or near its gap, at the core or in the crystal. The core's are given only within the window in which the clean core stays neutral, as judged by the clean array's bands and by opening a bond to trap two carriers. Here it's narrowed by a deeper trap, which separate runs found by relaxing a guest's charged form without the guest.", "r²SCAN": {"crystal's_gap": 1.4, "in_the_perfect_crystal": "none found", "window": [0.11, 0.23], "at_the_core": "none found", "binding_eV_with_the_Fermi_level_at_the_window's_ends": [0.95, 1.19]}, "HSE06": {"crystal's_gap": 1.84, "in_the_perfect_crystal": "none found", "window": [0.13, 0.6], "at_the_core": {"+1/−1": 0.25}, "binding_eV_with_the_Fermi_level_at_the_window's_ends": [0.49, 1.2]}}, "by_place": {"about": "r²SCAN's binding at each unlike place that it relaxed, with the charge +1 there and in the perfect crystal. It leaves out 2 where the defect didn't hold that charge or the other dislocation changed, which may be lower.", "columns": ["x from the core's middle (Å)", "y", "the clean site's volume (% over the crystal's)", "nearest atoms", "binding (eV)"], "rows": [[2.2, 2.6, 9.9, "4 As at 2.31–2.41 Å", 0.51], [-0.8, 2.7, 7.4, "4 As at 2.28–2.38 Å", 0.41], [-0.8, 2.7, 7.6, "4 As at 2.30–2.36 Å", 0.34], [9.1, 8.4, 0.3, "4 As at 2.28 Å", 0.04, "between the dislocations"], [-0.4, 0.0, 1.2, "4 As at 2.25–2.31 Å", -0.29], [-2.6, -2.8, -4.3, "4 As at 2.25–2.27 Å", -0.74]]}, "structures_in_r²SCAN": {"about": "Of the main states. Atoms are given in Å from the guest, with z along the line, and at the core y normal to {111}. The crystal's nearest neighbours are 2.07 Å apart. A Löwdin charge depends on its basis, and suits only a comparison of the two places.", "clean_core": {"period_ang": 6.77, "in_6.77_ang_of_line": {"rings_of_3_4_5_or_7_atoms": {"5": 4, "7": 8}, "atoms_without_their_four_usual_neighbours": {"As bonded to 1 As and 3 B": 4}}, "shortest_and_longest_bonds_ang": {"B–As": [2.02, 2.24], "As–As": [2.54, 2.55]}, "least_and_greatest_bond_angle_deg": [94, 134]}, "at_the_core": {"ang_from_the_core's_middle": 3.4, "side": "away from the extra half-plane (stretched)", "clean_site's_Voronoi_volume_percent_over_the_crystal's": 9.9, "clean_site's_neighbours": {"As": 4}, "electron's_potential_energy_at_the_clean_site_over_the_far_atoms'_eV": -0.93, "nearest_atoms": "4 As at 2.32–2.41 Å", "ang_off_its_site": 0.13, "host_atoms_that_moved_over_0.3_bonds": 4, "Lowdin_charge_e": 0.24, "moment_added_to_the_cell_muB": 0.0, "charge_correction_eV": 0.08, "atoms": ["Si 0.00 0.00 0.00", "As 1.29 -0.58 -1.84", "As 1.27 -0.64 1.84", "As 0.01 2.37 -0.02", "As -2.32 -0.65 -0.04", "B 0.04 0.05 3.41", "As 0.70 -3.38 0.08", "B 0.16 0.19 -3.45", "B 1.57 -2.63 -1.66", "B -3.05 0.12 -1.79", "B -3.13 0.17 1.69", "B -1.01 2.97 1.70", "B -0.98 2.98 -1.74", "B 1.63 -2.68 1.75", "B 3.17 0.22 1.70", "B 2.03 2.99 -0.02", "B 3.19 0.24 -1.71"]}, "in_the_perfect_crystal": {"nearest_atoms": "4 As at 2.28 Å", "ang_off_its_site": 0.0, "host_atoms_that_moved_over_0.3_bonds": 0, "Lowdin_charge_e": 0.28, "moment_added_to_the_cell_muB": 0.0, "charge_correction_eV": 0.09, "atoms": ["Si 0.00 0.00 0.00", "As 1.08 -0.76 -1.86", "As 1.08 -0.76 1.86", "As -2.15 -0.76 0.00", "As 0.00 2.28 0.00", "B -0.01 0.00 -3.43", "B -0.01 0.00 3.43", "B -2.98 0.00 -1.73", "B -2.98 0.00 1.73", "B -1.00 2.81 -1.72", "B -1.00 2.81 1.73", "B -1.98 -2.82 0.00", "B 2.00 2.80 0.00", "B 2.99 0.00 -1.71", "B 0.99 -2.82 1.71", "B 2.99 0.00 1.71", "B 0.99 -2.82 -1.71"]}}, "notes_on_the_results": {"doubts": ["With the guest replaced by B again, with or without one displaced atom put back on its site, the dislocation relaxed up to 0.07 eV below the clean cell in r²SCAN. In every method such a fall is taken off the binding of each state whose core has changed in that way, which for the main one is 0.07 eV in r²SCAN, 0.07 eV in HSE06 and 0.07 eV in the dielectric-dependent r²SCAN hybrid. A state that is only about halfway there is unsure by the whole fall, and a level includes any difference between its two charges' falls.", "Atoms over two bonds from the defect moved by up to 1.4 Å, so the core has shifted or been rebuilt, and the value holds for one defect in each 14 Å of line."]}, "run_times": ["r²SCAN relaxation of the host alone in the dipole's cell, with a search for lower electronic states, in our DFT code (576 atoms): 20 s on one H100.", "a search of a defect's sites and shapes, with the learned potential PET-MAD, 2 runs (576 atoms): 202 to 337 s each on 16 vCPUs (AMD EPYC, Intel Xeon).", "r²SCAN relaxation of the defect in the dipole's cell, with a search for lower electronic states, in our DFT code, 62 runs (576 atoms): 20 to 70 s each on one H100.", "relaxations with a learned potential, and not DFT, 8 runs (576 atoms): 5 to 13 s each on one shared H100.", "r²SCAN relaxation of the host after the guest has left, in the dipole's cell, with a search for lower electronic states, in our DFT code, 8 runs (576 atoms): 27 to 70 s each on one H100.", "HSE06 single point of the defect in the dipole's cell, with a search for lower electronic states, in our DFT code, 3 runs (576 atoms): 34 to 35 s each on one H100.", "HSE06 single point of the host alone in the dipole's cell, with a search for lower electronic states, in our DFT code (576 atoms): 34 s on one H100.", "HSE06 single point of the host after the guest has left, in the dipole's cell, with a search for lower electronic states, in our DFT code (576 atoms): 34 s on one H100.", "r²SCAN relaxation of carriers that the clean core traps, in the dipole's cell, with a search for lower electronic states, in our DFT code, 2 runs (576 atoms): 22 s each on one H100.", "HSE06 single point of carriers that the clean core traps, in the dipole's cell, with a search for lower electronic states, in our DFT code (576 atoms): 34 s on one H100.", "dielectric-dependent r²SCAN hybrid single point of the defect in the dipole's cell, with a search for lower electronic states, in our DFT code (576 atoms): 48 s on one H100.", "dielectric-dependent r²SCAN hybrid single point of the host alone in the dipole's cell, with a search for lower electronic states, in our DFT code (576 atoms): 42 s on one H100.", "dielectric-dependent r²SCAN hybrid single point of the host after the guest has left, in the dipole's cell, with a search for lower electronic states, in our DFT code (576 atoms): 51 s on one H100.", "r²SCAN relaxation of the host alone in the perfect supercell, with a search for lower electronic states, in our DFT code (576 atoms): 20 s on one H100.", "r²SCAN relaxation of the defect in the perfect supercell, with a search for lower electronic states, in our DFT code, 3 runs (576 atoms): 20 to 30 s each on one H100.", "HSE06 single point of the defect in the perfect supercell, with a search for lower electronic states, in our DFT code (576 atoms): 36 s on one H100.", "HSE06 single point of the host alone in the perfect supercell, with a search for lower electronic states, in our DFT code (576 atoms): 38 s on one H100.", "dielectric-dependent r²SCAN hybrid single point of the defect in the perfect supercell, with a search for lower electronic states, in our DFT code (576 atoms): 45 s on one H100.", "dielectric-dependent r²SCAN hybrid single point of the host alone in the perfect supercell, with a search for lower electronic states, in our DFT code (576 atoms): 47 s on one H100."]}